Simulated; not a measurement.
{"formula": "AcFePoO6", "space_group": "P-31c", "property": "band gap", "method": {"name": "HSE06, without phonons or spin–orbit coupling, but for the values that name the coupling", "program": "dft", "known_error": "In our tests on 44 magnetic insulators of 3d metals, HSE06 missed the measured gap, mostly an edge of absorption, by 0.7 eV on average, and was usually too wide."}, "notes": ["Whether the gap is direct is judged in the zone of the magnetic cell, which is twice as large as the crystal's primitive cell and folds its bands.", "Excitations within a partly filled d shell can absorb light far below this gap.", "That is with the moments along c, and is only an estimate, since a magnet's band edges may be other states in the two methods.", "The remaining notes are on the crystal's structure and ground state.", "Nearly all the compounds of Po from which the hull is built are copies of like elements' compounds, so a missing competing phase is likelier than usual.", "r²SCAN+U can choose the wrong magnetic order, or give one to a crystal that really has none."], "values": {"band_gap_eV": 2.57, "gap_type": "indirect", "least_direct_gap_eV": 2.68, "band_gap_with_spin_orbit_eV": 2.6, "sizes_of_the_largest_moments_within_atomic_spheres_μB": {"Fe": 4.06}}, "structure": {"cell": {"a": 5.367, "c": 10.817}, "sites": [["Fe", "2c", "1/3", "2/3", 0.25], ["Ac", "2b", 0, 0, 0], ["Po", "2d", "2/3", "1/3", 0.25], ["O", "12i", -0.0013, 0.3743, 0.6444]], "relaxed_in": "r²SCAN+U (U = 2.5 eV on Fe)", "starting_structure": "a guess, made by putting other elements into another crystal's structure, with its cell estimated from like compounds, by learned potentials and a fit to DFT's volumes"}, "ground_state": {"method": "r²SCAN+U", "program": "dft", "energy_above_hull_meV_per_atom": 17, "band_gap_eV": 1.57, "band_gap_with_spin_orbit_eV": 1.6, "magnetic_order": "antiferromagnetic"}, "notes_on_the_results": {"notes": ["The gap with spin–orbit coupling is HSE06's, plus the 0.03 eV that the coupling adds to the gap in r²SCAN+U on this structure."]}, "run_times": {"this_property": ["HSE06 single point with band energies (36 atoms, 12 k-points, bands at 1 k-point, spin-polarised): 39 s on 32 vCPUs (AMD EPYC)."]}}